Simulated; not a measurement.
{"formula": "Na2AgAsSe4", "space_group": "I-4", "property": "relaxed structure and formation energy", "method": {"name": "r²SCAN+rVV10", "program": "dft"}, "notes": ["The hull is built from a list of measured and predicted phases of these elements, in the same method. Most of those were relaxed by a learned potential and then loosely by DFT, which in a few left the potential's cell as it was.", "In our tests the cohesive energies of 22 transition metals missed by 0.4 eV per atom on average, and a compound carries its elements' errors in proportion.", "A label such as Na1 counts that element's sites, in the structure's order.", "The formation energy is relative to bcc Na, fcc Ag, grey As and trigonal Se.", "Our list of phases has no other structure of this formula, so none was compared.", "r²SCAN+rVV10 puts Cu's and Ag's filled d levels too high, so such a compound's gap is typically 0.6 to 1.1 eV too narrow, and can close."], "caution": "Some of these results are doubtful; see the notes after them.", "values": {"formation_energy_eV_per_atom": -0.562, "energy_above_hull_meV_per_atom": 45, "cohesive_energy_eV_per_atom": 2.97, "band_gap_eV": 0.94, "gap_is_direct": false, "least_direct_gap_eV": 0.96, "density_g_per_cm3": 4.38, "volume_Å3_per_atom": 25.81, "magnetic_order": "none", "dimensions_of_bonding": 3, "is_polar": false, "nearest_neighbours_Å": {"As–Se": 2.34, "Ag–Se": 2.65, "Na–Se": 2.9}, "neighbours": {"Na1": "4 Se at 2.90 Å [NaSe₄, with angles of 92 and 158°]", "Na2": "8 Se (4 at 3.10 and 4 at 3.58 Å) [NaSe₈ triangular dodecahedron]", "Ag": "4 Se at 2.65 Å [AgSe₄, with angles of 92 and 156°]", "As": "4 Se at 2.34 Å [AsSe₄ tetrahedron]", "Se": "1 As at 2.34 Å, 1 Ag at 2.65 Å and 3 Na (1 at 2.90, 1 at 3.10 and 1 at 3.58 Å)"}, "shortest_distances_of_other_pairs_Å": {"Na–Ag": 3.74, "Na–As": 3.74}, "lowest_mixture_of_other_formulas": [{"formula": "Na3AsSe4", "space_group": "I-43m", "share_of_atoms": 0.5, "formation_energy_eV_per_atom": -0.841, "structure_is_by_analogy": true}, {"formula": "NaAsSe2", "space_group": "Pc", "share_of_atoms": 0.25, "formation_energy_eV_per_atom": -0.64, "structure_is_from": "the Materials Project"}, {"formula": "AgSe2", "space_group": "Pa-3", "share_of_atoms": 0.125, "formation_energy_eV_per_atom": -0.088, "structure_is_by_analogy": true}, {"formula": "Ag2Se", "space_group": "P2_12_12_1", "share_of_atoms": 0.125, "formation_energy_eV_per_atom": -0.125, "structure_is_from": "the Materials Project"}], "energy_above_that_mixture_meV_per_atom": 45}, "structure": {"cell": {"a": 7.428, "c": 7.485}, "sites": [["Na", "2a", 0, 0, 0], ["Na", "2c", 0, 0.5, 0.25], ["Ag", "2b", 0, 0, 0.5], ["As", "2d", 0, 0.5, 0.75], ["Se", "8g", 0.1707, 0.3042, 0.5737]], "relaxed_in": "r²SCAN+rVV10", "before_relaxation": {"source": "a calculated one from the Alexandria database", "space_group": "I-4", "cell": {"a": 6.776, "c": 10.332}, "sites": [["Na", "2a", 0, 0, 0], ["Na", "2c", 0, 0.5, 0.25], ["Ag", "2b", 0, 0, 0.5], ["As", "2d", 0, 0.5, 0.75], ["Se", "8g", 0.1932, 0.2811, 0.623]]}}, "notes_on_the_results": {"notes": ["DFT reaches this structure both by itself and after a learned potential has taken the relaxation's first steps. No distortion of lower symmetry was looked for, except any that an order of spins or orbitals brings, so the crystal may be unstable against one.", "The crystal's relaxation moved far from the starting structure.", "Through its 4 Se, Na1 shares edges with 4 Na, and corners with 4 Ag and 4 As. Through its 8 Se, Na2 shares edges with 4 Na, 4 Ag and 2 As, and corners with 8 Na and 4 As. Through its 4 Se, Ag shares edges with 4 Na, and corners with 4 Na and 4 As. Through its 4 Se, As shares edges with 2 Na, and corners with 8 Na and 4 Ag.", "No moments survive from a start with parallel spins.", "The band gap is indirect, from a point near k = (0, 0, 0.8) to the zone-boundary point k = (0, 0, 1). At their nearest, the two edges' k-points lie 0.17 Å⁻¹ apart. The least direct gap lies at the zone-boundary point k = (0, 0, 1). Here k is in the reciprocal axes of the conventional cell."], "on_the_method": {"known_error": "On compounds with a large volume per atom in our tests, it missed measured formation enthalpies by 0.06 eV per atom and volumes by 1.7% on average. Its competing phases and elements may have used any of our builds. Put on one zero, their energies agreed within 0.13 meV per atom in nine of ten, but about one magnetic run in fifty ended in another state."}}, "run_times": {"relaxation_and_ground_state": ["The learned potential PET-MAD, first guess at the structure, which DFT may not use (8 atoms): 15 s on 4 vCPUs (Intel Xeon).", "r²SCAN+rVV10 single point, 3 runs (8 atoms): from 18 s (45 k-points, spin-polarised) to 24 s (192 k-points) on 4 vCPUs (Intel Xeon), summing to 65 s.", "r²SCAN+rVV10 relaxation, 3 runs (8 atoms): from 12 s (3×3×3 k-mesh, 2 steps) to 23 s (3×3×3 k-mesh, 10 steps) on 4 vCPUs (Intel Xeon), summing to 54 s.", "r²SCAN+rVV10 single point with band energies (8 atoms, 108 k-points, bands at 89 k-points): 5 s on 16 vCPUs (AMD EPYC).", "r²SCAN+rVV10 single point with band energies (8 atoms, 108 k-points, bands at 9 k-points): 20 s on 4 vCPUs (Intel Xeon).", "Together these used 12 vCPU-minutes."]}}